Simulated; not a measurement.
{"formula": "UB2O6", "space_group": "C2/c", "property": "orbital make-up of the electronic states", "method": {"name": "r²SCAN+rVV10, with Löwdin's projections of the states", "program": "our DFT code", "known_error": "In our tests on 61 crystals, our DFT code and VASP agreed within 0.05 eV on a centre and 1 point on a share nine times in ten, but another choice of orbitals often changes a share by 10 to 60% of itself, and typically moves a centre by 0.1 eV, or by 0.3 for an early metal's d and 0.7 for a metal's p."}, "notes": ["Our DFT code projects the states on free atoms' orbitals, made orthogonal by Löwdin's method, and our own script averages over energy, so counts and shares are approximate.", "A shell's centre is the mean energy of the middle 80% of its filled states, over all its element's atoms, and its marks are the means around their 10% and 90% points. Its count includes its share of the bonds, so a formally empty shell has one too.", "What a shell has below the lowest energy that is counted, as in the 2s bands of N, O and F, is left out, so its count can be short.", "Energies are from the valence-band top, and states are counted down to −12 eV. A shell may have gaps between its marks, so its centre is a mean and needn't be a level. Weight in a distant band can pull a mark far out, and the centre too.", "In reality the 5f states of U are much changed by spin–orbit coupling and by correlation, which are left out, so their figures are only a rough guide.", "The shares of the highest filled and the lowest empty state are means over any states that are degenerate with them. Those within 0.3 eV can differ, since a flatter band nearby can outweigh that state.", "The rest of the states lies in shells that aren't named, such as most elements' outer s, or in no orbital, as between the atoms. Most metals' empty p shells aren't projected on, so their neighbours' counts and shares take in part of that weight.", "The d shell of U is wide enough to take in part of the neighbours' states, so its weight in the filled states can be too high.", "The remaining notes are on the crystal's structure and ground state.", "Where empty 5f levels set the gap, that in r²SCAN+rVV10 can be far narrower than a hybrid functional's, and we haven't tested it against measurement.", "With spin–orbit coupling a gap in r²SCAN+rVV10 is usually too narrow, so it needn't be nearer the real one than the gap without."], "values": {"filled_shells": {"U 6d": {"electrons_per_atom": 1.6, "centre_eV": -2.97, "lower_mark_eV": -5.1, "upper_mark_eV": -1.8}, "U 5f": {"electrons_per_atom": 2.6, "centre_eV": -1.43, "lower_mark_eV": -3.3, "upper_mark_eV": -0.2}, "B 2p": {"electrons_per_atom": 1.1, "centre_eV": -5.02, "lower_mark_eV": -8.0, "upper_mark_eV": -2.1}, "O 2p": {"electrons_per_atom": 4.6, "centre_eV": -2.71, "lower_mark_eV": -6.7, "upper_mark_eV": -0.8}}, "shares_within_0.3_eV_of_the_valence_band_top_percent": {"O 2p": 57, "U 5f": 33, "B 2p": 1, "the rest": 9}, "shares_within_0.3_eV_of_the_conduction_band_bottom_percent": {"U 5f": 97, "O 2p": 2, "the rest": 1}, "shares_of_the_highest_filled_state_percent": {"O 2p": 53, "U 5f": 37, "B 2p": 1, "the rest": 10}, "shares_of_the_lowest_empty_state_percent": {"U 5f": 100}}, "structure": {"cell": {"a": 12.511, "b": 4.169, "c": 10.215, "beta": 122.77}, "sites": [["U", "4e", 0, 0.2255, 0.25], ["B", "8f", 0.1998, 0.3682, 0.7511], ["O", "8f", 0.0913, 0.2307, 0.4565], ["O", "8f", 0.1046, 0.2586, 0.7608], ["O", "8f", 0.1994, 0.3021, 0.233]], "relaxed_in": "r²SCAN+rVV10", "starting_structure": "a measured one from the Crystallography Open Database"}, "ground_state": {"method": "r²SCAN+rVV10", "program": "our DFT code", "energy_above_hull_meV_per_atom": 0, "magnetic_order": "none"}, "run_times": {"this_property": ["Our DFT code, r²SCAN+rVV10 single point with density of states (18 atoms, 7×7×7 k-mesh, 14×14×14 k-mesh for the density of states): 76 s on 16 vCPUs (AMD EPYC)."]}}